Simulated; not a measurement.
{"formula": "AuIn2", "space_group": "Fm-3m", "property": "the elastic constants, and the bulk, shear and Young's moduli, in a hybrid", "method": {"name": "small strains in a hybrid, starting from the crystal as relaxed in HSEsol", "program": "dft", "run_in": "HSEsol", "as_run": ["The DFT code strained the relaxed crystal in HSEsol. Its stresses are corrected for a coarse k-mesh by runs of r²SCAN. r²SCAN has next to no gap there, so that correction is rough."], "in_general": "The crystal is strained slightly along each independent direction, in the hybrid that relaxed it and its own magnetic order. Each cell's atoms are relaxed on a coarse k-mesh, and r²SCAN's change of stress on a fine one corrects for that, except in a magnetic or correlated insulator, or where a strain nearly closes r²SCAN's gap. The moduli are Hill's means at 0 K. The DFT code relaxes the crystal and each strained cell's atoms, and gives the stresses. Our own scripts combine them and fit the constants."}, "caution": "Some of these results are doubtful; see the notes after them.", "structure": {"cell": {"a": 6.499}, "sites": [["Au", "4a", 0, 0, 0], ["In", "8c", 0.25, 0.25, 0.25]], "relaxed_in": "HSEsol", "starting_structure": "a measured one from the Crystallography Open Database"}, "values": {"bulk_modulus_in_GPa": 75, "shear_modulus_in_GPa": 26, "Young's_modulus_in_GPa": 70}, "notes_on_the_results": {"notes": ["The DFT code strained the relaxed crystal in HSEsol. Its stresses are corrected for a coarse k-mesh by runs of r²SCAN. r²SCAN has next to no gap there, so that correction is rough.", "Elastic constants in GPa (atoms relaxed under strains of about 2%): C₁₁ = 104, C₁₂ = 60.5, C₄₄ = 29.2.", "A polycrystal, by Hill's mean: bulk modulus 74.9 GPa, shear modulus 25.9 GPa, Young's modulus 69.6 GPa, Poisson's ratio 0.35.", "With 512 k-points on the coarse mesh in place of 343, the bulk and shear moduli are 75.8 and 26.1 GPa, and single strains' stiffnesses move by up to 2%.", "Held at the hybrid's lattice and not its own, and with its atoms relaxed, r²SCAN gives a bulk modulus of 84.6 GPa and a shear modulus of 24.2 GPa."], "on_the_method": {"caveats": ["With 512 k-points on the coarse mesh in place of 343, the bulk and shear moduli are 75.8 and 26.1 GPa, and single strains' stiffnesses move by up to 2%."]}}, "run_times": {"this_calculation": ["r²SCAN relaxation in a fixed cell for the elastic constants (3 atoms, 16×16×16 k-mesh, 1 step): 12 s on 4 vCPUs (AMD EPYC).", "r²SCAN relaxation in a fixed cell for the elastic constants, 2 runs (3 atoms, 16×16×16 k-mesh, 3 steps): 28 to 29 s each on 16 vCPUs (Intel Xeon).", "HSEsol relaxation in a fixed cell for the elastic constants, 2 runs (3 atoms, 7×7×7 k-mesh, 1 step): 21 to 33 s each on 16 vCPUs.", "r²SCAN single point for the elastic constants, 6 runs (3 atoms): from 3 s (8×8×8 k-mesh) to 33 s (16×16×16 k-mesh) on 4 vCPUs (AMD EPYC), summing to 86 s.", "HSEsol single point for the elastic constants, 2 runs (3 atoms, 8×8×8 k-mesh): 27 to 49 s each on 16 vCPUs.", "Together these used 56 vCPU-minutes."]}}